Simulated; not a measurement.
{"formula": "BaAu2Si", "space_group": "I-42d", "property": "Mössbauer parameters", "of": {"nucleus": "197Au"}, "method": {"name": "r²SCAN", "program": "dft", "known_error": "Those of linear gold(I) were 11 to 38% too small, and those of square-planar gold(III) up to 1.9 mm/s off, most of all where the measured one is near zero."}, "notes": ["Spin–orbit coupling is left out, which can move the gradients at and beside Au. In our tests it moved some heavy elements' by next to nothing, and Bi's in Bi₂Se₃ by over half.", "The line was fitted to shifts from −1.47 to +2.45 mm/s, so one outside that range may be further off."], "caution": "The crystal's structure or ground state is in some doubt; see the notes after the results.", "values": {"sites": {"Au": {"isomer_shift_mm_per_s": null, "quadrupole_splitting_mm_per_s": -4.9, "Vzz_1e21_V_per_m2": -43.5, "asymmetry": 0.61, "Vzz_axis": "towards a neighbouring Si"}}}, "structure": {"cell": {"a": 5.419, "c": 15.891}, "sites": [["Ba", "4a", 0, 0, 0], ["Au", "8d", 0.4386, 0.25, 0.125], ["Si", "4b", 0, 0, 0.5]], "relaxed_in": "r²SCAN", "starting_structure": "a calculated one from the Alexandria database"}, "ground_state": {"method": "r²SCAN", "program": "dft", "energy_above_hull_meV_per_atom": 86, "magnetic_order": "none"}, "notes_on_the_results": {"notes": ["The parameters are for atoms at rest. Velocities are for the γ ray of 77.3 keV. The splitting has the sign of eQVzz, for the ground level's tabulated quadrupole moment Q of +547 mb (Stone, IAEA, INDC(NDS)-0833, 2021).", "At Au the isomer shift comes out as +4.85 mm/s.", "By Löwdin's projections in the DFT code, Au's d orbitals hold 9.64 electrons, and dxy + dx²−y² − (dxz + dyz)/2 − dz² is +0.14, with z along the axis of Vzz. These counts move charge from anions to cations, so they compare only between sites with like neighbours, and to about 0.03 electron. A positive imbalance makes Vzz more positive, but uneven p orbitals, which aren't counted, often outweigh it.", "The isomer shift is against a source in Pt, from the density at the nucleus by a straight line that is fitted to the measured shifts of 12 sites. It misses those by nearly a fifth of their range, so the shift isn't given as a value.", "The remaining notes are on the crystal's structure and ground state.", "The ground state's bands, in r²SCAN, touch or overlap only slightly, and that functional can close a real gap."]}, "run_times": {"this_property": ["r²SCAN single point with electric field gradients (8 atoms, 1,728 k-points): 71 s on 4 vCPUs (Intel Xeon).", "r²SCAN single point with electric field gradients on a coarser k-mesh as a check (8 atoms, 800 k-points): 64 s on 4 vCPUs (Intel Xeon).", "r²SCAN single point (8 atoms, 392 k-points): 32 s on 4 vCPUs (Intel Xeon).", "Together these used 11 vCPU-minutes."]}}